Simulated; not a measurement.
{"property": "capture of carriers at a defect's level", "host": "β-Si₃N₄", "formula": "Si3N4", "space_group": "P6_3/m", "defect": "a vacancy of Si next to an interstitial O", "symbol": "v_Si–O_i", "level": "(+1/0)", "series": ["Capture at the levels of v_Si–O_i in β-Si₃N₄", "Capture at the (+1/0) level of v_Si in β-Si₃N₄, alone and with a neighbouring defect", "Capture at the (+1/0) level of O_i in β-Si₃N₄, alone and with a neighbouring defect"], "method": "Every value is calculated by DFT, and not measured, in our plane-wave PAW DFT code. Each is under its method's name: the screened hybrid HSE06; DD-r²SCAN, which is r²SCAN with a share of 1/ε∞ = 0.248 of unscreened exact exchange; the middle-range hybrid HISS; or plain r²SCAN, whose gap is too narrow. The cell has 168 sites, on r²SCAN's lattice, with one mean-value k-point and smooth cutoffs centred on 510 eV (HSE06 and HISS) and 540 eV (DD-r²SCAN and r²SCAN). Each charge's start came from a search of many sites, shapes and spins in r²SCAN and HSE06, on an earlier build. HSE06 relaxed those starts. To find two states that a downhill path joins, one charge's structure is then given the other charge and relaxed. Each method relaxed both states at those spins, and followed each along the line through the minima, with closed shells kept unpolarised. Lower electronic states were searched for at both minima's structures, and not at the other points. The points take a looser SCF tolerance than the default, which moved a test's energy by under 0.2 meV. Where the carrier leaves its orbital on the defect, the difference of the two curves is extended as a straight line. Levels have Kumagai and Oba's correction (Phys. Rev. B 89, 195205), and count from that method's own band edges. The ions beyond the cell are added, as a second vibration that a point charge displaces, to the relaxation energies, Huang–Rhys factors, light, barriers and cross-sections. Cross-sections follow Alkauskas, Yan and Van de Walle (Phys. Rev. B 90, 075202), on each method's anharmonic curves. All take HSE06's electron–phonon coupling with the bands within 26 meV of the edge, uncorrected for the cell's charge, and a point charge's Sommerfeld factor at HSE06's harmonic mean mass. That analysis is by our own code. There is no spin–orbit coupling, dispersion term, vibrational entropy or narrowing of the gap by vibrations.", "lab_check": {"result": "This kind missed most of the marks that were set before it was compared with measurements. Only its levels passed. The figures are HSE06's, mostly for Si, Ge and GaN, and no gate oxide or silicon nitride was checked.", "levels": "Passed in HSE06 and DD-r²SCAN, and missed in the other two. 55 of 57 were found, and missed by 0.13 eV on average (10% of the gap), and by up to 0.67. DD-r²SCAN's missed by 0.13, HISS's by 0.18 and r²SCAN's by 0.28. Differences within a host missed by 0.14 eV, which is 90% of their mean size, though those over 0.2 eV had the right sign in 93% of pairs. The only three in oxides (Ga₂O₃ and ZnO) were all about 0.4 eV too shallow (34 to 71% of their depth). HSE06's gaps of GaN and AlN are 8% too narrow, and the other hybrids' 5 to 16% too wide. Oxides' gaps may be further off.", "relaxation_energies": "Missed. 20 were too large by 0.17 eV on average (53% of the measured mean), as an offset and not a factor, and the other hybrids' were larger still. In GaN about 0.07 eV of that comes from how the measured ones are defined. Changes within a host were good to 28%, and those over 0.1 eV had the right sign in 96% of pairs. Ten phonon energies were 37% too low, largely as they leave out the ions beyond the cell.", "light": "Missed. All 16 energies were too low, by 0.45 eV on average (17%; DD-r²SCAN's missed by 12% and HISS's by 11%) and by up to 1.3 in ZnO, though changes over 0.2 eV within a host all had the right sign. Ten widths in GaN were within 11% on average, but their order was unreliable.", "cross_sections": "Missed badly. 30 of 44 got a value. The 16 that release under three times their relaxation energy were off by a median factor of 10, and by up to 10⁵. The other 14 were off by a median factor of about 6,000, and by up to 10¹⁰ or more, nearly all too low, as were all 7 at attractive centres.", "barriers": "Missed. The cross-sections' own had a value for only 11, which missed by 0.02 eV on average, or as much as their size. Of the 16 classical barriers on the curves, 8 were under 0.1 eV, and the rest were 0.12 to 2.3 eV. So a high barrier or a small cross-section here doesn't show that the real capture is slow."}, "known_error": "A random sample, of 69 levels of 25 defects, was repeated in HSE06 in a cell about twice as large, at one k-point. In gaps over 2 eV the levels moved by 0.3% of the gap on average, the relaxation energies by 1.5% of their mean and the barriers by 5% of theirs. In narrower gaps those were 1.3%, 7% and 27%, the last mostly in a few cases. Cross-sections typically moved under twofold, but at worst by over 10⁵ (in Ge). By the later, fuller set of those repeats, about one in nine distances between the minima, and one in seven Huang–Rhys factors, moved by 10% or more. Searching 26 crossings in all coordinates changed their barriers by about 20% of their mean, and lowered 5 by over 0.1 eV. In a small cell, VASP's HSE06 repeated 172 sums of the two relaxation energies to 0.3% of their mean in the wider gaps, and to 0.5% in the narrower. In one more it ended in another electronic state, and was 55% higher. A barrier that rests on an extended curve is rough. Searching 61 defects again, with three times the random moves, found a lower state at 7 of their 183 stable charges (4%).", "definitions": "Q is the mass-weighted distance along the straight line from the higher charge's minimum (x = 0) to the lower's (x = 1). A charge's relaxation energy is its energy at the other's structure above its own minimum. Its phonon energy is from the cell's curvature along Q about that minimum, and its Huang–Rhys factor counts the phonons in its relaxation. A barrier on the curves is the least classical energy at which the two states meet, with the carrier at its band's edge. Tunnelling or a crossing off the line can make a real activation energy far lower, and a repulsive centre's field adds to it. Marcus's is (released − λ)²/4λ, for the mean relaxation energy λ, where the two are within twofold. A capture is inverted if it releases more than the final charge's relaxation energy. Light's energies are vertical ones, between the level and that band's edge. They're given where they lie in the gap and both charges keep the carrier on the defect, and don't show that it glows. A width is at half height, for a Gaussian. It takes one vibration along the line for all those in the cell, and so is narrower than they would give wherever soft and stiff ones both take part. A cross-section is for direct capture by many phonons alone, into one final structure, and is the coefficient over √(3kT/m), with the density-of-states mass. It leaves out capture through excited or hydrogen-like states, other vibrations, Auger capture and light, so a real one can be far larger. The carrier is taken to be in its band, though many oxides trap holes by themselves. A host's atom between the sites, with an empty site beside it, has sometimes just swung aside by about 1 Å, with its bonds whole. A small v is a vacancy.", "notes_with_values_in_HSE06_unless_they_name_another_method": ["Some of these results are doubtful; see the notes after them."], "band_gap_eV": {"HSE06": 5.77, "DD-r²SCAN": 6.95, "HISS": 6.62, "r²SCAN": 4.99}, "level_above_valence_band_eV": {"HSE06": 0.28, "DD-r²SCAN": 0.84, "HISS": 0.69, "r²SCAN": -0.15}, "distance_between_the_minima_u½Å": {"HSE06": 1.0, "DD-r²SCAN": 1.07, "HISS": 1.09, "r²SCAN": 0.75}, "longest_move_of_an_atom_Å": {"HSE06": 0.11, "DD-r²SCAN": 0.13, "HISS": 0.13, "r²SCAN": 0.08}, "part_of_each_relaxation_energy_from_ions_beyond_the_cell_eV": 0.21, "states": [{"charge": 1, "net_spin_μB": 1, "structure_in_HSE06": "One Si lies between the sites, with 4 N at 1.73 to 1.83 Å. One N lies between the sites, with 1 N at 1.41 Å and 2 Si at 1.83 to 1.90 Å. One O lies 0.83 Å from a 4-fold site of Si, with 1 N at 1.30 Å. A 4-fold site of Si is empty, 1.00 Å from the Si, 1.21 Å from the N and 3.30 Å from the O. A 3-fold site of N is empty, 1.69 Å from the Si, 1.13 Å from the N and 1.80 Å from the O. The two empty sites are 1.73 Å apart.", "relaxation_is_a_rough_one_from_an_extended_curve_in": "HSE06 and r²SCAN", "relaxation_energy_eV": {"HSE06": 0.69, "DD-r²SCAN": 0.85, "HISS": 0.91, "r²SCAN": 0.46}, "phonon_energy_meV": {"HSE06": 67, "DD-r²SCAN": 69, "HISS": 70, "r²SCAN": 51}, "Huang_Rhys_factor": {"HSE06": 8.9, "DD-r²SCAN": 11.0, "HISS": 12.0, "r²SCAN": 6.6}}, {"charge": 0, "net_spin_μB": 2, "structure_in_HSE06": "One N lies between the sites, with 1 N at 1.49 Å and 2 Si at 1.73 to 1.77 Å. One O lies 0.82 Å from a 4-fold site of Si, with 1 N at 1.30 Å. A 3-fold site of N is empty, 1.06 Å from the N and 1.84 Å from the O. Those two atoms are 2.86 Å apart. Of the host's other atoms, these have drawn together: Si–N from 3.11 to 1.80 Å. Of the host's other atoms, these have drawn apart: Si–N from 1.73 to 2.60 Å.", "relaxation_energy_eV": {"HSE06": 0.86, "DD-r²SCAN": 0.96, "HISS": 1.0, "r²SCAN": 0.58}, "phonon_energy_meV": {"HSE06": 77, "DD-r²SCAN": 77, "HISS": 78, "r²SCAN": 77}, "Huang_Rhys_factor": {"HSE06": 10.0, "DD-r²SCAN": 11.0, "HISS": 12.0, "r²SCAN": 6.5}}], "electron_capture": {"reaction": "v_Si–O_i(+1) + e⁻ → v_Si–O_i(0)", "centre": "attractive", "energy_released_eV": {"HSE06": 5.49, "DD-r²SCAN": 6.11, "HISS": 5.93, "r²SCAN": 5.14}, "barrier_rests_on_an_extended_curve_in": "HSE06, DD-r²SCAN, HISS and r²SCAN", "barrier_on_the_curves_eV": {"HSE06": "over 2.5", "DD-r²SCAN": "over 2.5", "HISS": "over 2.5", "r²SCAN": "over 2.5"}, "Marcus's_barrier_eV": {"HSE06": "over 2.5", "DD-r²SCAN": "over 2.5", "HISS": "over 2.5", "r²SCAN": "over 2.5"}, "emitted_light_eV": {"HSE06": 4.63, "DD-r²SCAN": 5.15, "HISS": 4.94, "r²SCAN": 4.55}, "its_width_at_0_K_eV": {"HSE06": 0.65, "DD-r²SCAN": 0.68, "HISS": 0.69, "r²SCAN": 0.61}, "doubts_on_the_cross_section": "In HSE06 the capture releases over three times its relaxation energy, where one vibration gives far too little, and other routes usually take over. The coupling along the line is very weak, as it is where symmetry forbids it, so other vibrations, or a band just past the edge, may carry the capture. An attractive centre often captures much faster through its hydrogen-like states.", "direct_multiphonon_cross_section_at_300_K_cm²": {"HSE06": "under 1e-24", "DD-r²SCAN": "under 1e-24", "HISS": "under 1e-24", "r²SCAN": "under 1e-24"}, "in_HSE06": {"coupling_eV_per_u½Å": 0.0037, "coupling_taken_at": "v_Si–O_i(+1)", "Sommerfeld_factor_at_300_K": 14.0}}, "hole_capture": {"reaction": "v_Si–O_i(0) + h⁺ → v_Si–O_i(+1)", "centre": "neutral", "energy_released_eV": {"HSE06": 0.28, "DD-r²SCAN": 0.84, "HISS": 0.69, "r²SCAN": -0.15}, "barrier_rests_on_an_extended_curve_in": "r²SCAN", "barrier_on_the_curves_eV": {"HSE06": 0.07, "DD-r²SCAN": 0.0, "HISS": 0.02}, "Marcus's_barrier_eV": {"HSE06": 0.08, "DD-r²SCAN": 0.0, "HISS": 0.02, "r²SCAN": 0.22}, "absorbed_light_that_frees_the_carrier_eV": {"HSE06": 1.14, "DD-r²SCAN": 1.81, "HISS": 1.69, "r²SCAN": 0.43}, "direct_multiphonon_cross_section_at_300_K_cm²": {"HSE06": 2.2e-15, "DD-r²SCAN": 1.8e-14, "HISS": 1.2e-14, "r²SCAN": 2.3e-18}, "its_range_among_the_hybrids_in_decades": 0.9, "in_HSE06": {"coupling_eV_per_u½Å": 0.085, "coupling_taken_at": "v_Si–O_i(+1)", "Sommerfeld_factor_at_300_K": 1.0, "coefficient_at_300_K_cm³_per_s": 2.6e-08, "cross_section_cm²": {"150 K": 3e-15, "450 K": 2.1e-15}, "its_activation_energy_near_300_K_eV": -0.01}}, "agreement_between_methods": {"the_level_lies": {"in the gap's lower half": "HSE06, DD-r²SCAN and HISS", "outside the gap": "r²SCAN"}, "the_lower_barrier_on_the_curves_is": {"the hole's": "HSE06, DD-r²SCAN, HISS and r²SCAN"}, "the_electron's_capture_is": {"inverted": "HSE06, DD-r²SCAN, HISS and r²SCAN"}, "the_hole's_capture_is": {"not inverted": "HSE06, DD-r²SCAN, HISS and r²SCAN"}, "range_of_λ_among_the_hybrids_as_percent_of_its_mean": 20}, "atoms_in_HSE06": {"orbital_that_takes_the_carrier": "By Löwdin's projections at x = 0.5 and one k-point, which can make like atoms differ, it has 57% on N1 (mostly p), and 5% on the half of the atoms that is furthest from the defect.", "bonds_and_near_distances_that_change_most_Å_from_+1_to_0": ["Si2–N1 1.898 → 1.773", "Si1–N1 1.835 → 1.727", "N1–N3 1.412 → 1.492", "Si2–N7 1.726 → 1.769", "Si3–N3 1.812 → 1.772", "N3–Si4 1.811 → 1.772"], "columns": "atom | place at x = 0, in Å from the defect's middle | move to x = 1, in Å | moments at x = 0 and 1, in μB | Bader charges likewise", "nearest_atoms": ["Si1 | -0.81 -0.80 0.10 | 0.07 0.00 0.00 | -0.02 0.00 | 3.15 3.17", "N1 | 0.99 -0.42 0.10 | -0.05 0.06 -0.01 | -0.60 0.00 | -1.05 -1.54", "O1 | -0.59 1.96 -0.41 | -0.04 0.02 0.00 | 0.61 0.62 | -0.49 -0.48", "N2 | -1.06 2.55 -1.46 | -0.02 0.01 -0.02 | 0.33 0.32 | -1.11 -1.13", "N3 | 1.72 -1.62 0.10 | 0.01 0.00 0.00 | -0.08 0.00 | -1.46 -1.61", "N4 | -0.85 -1.69 -1.38 | -0.01 -0.01 -0.01 | -0.01 0.00 | -2.38 -2.39", "N5 | -0.85 -1.70 1.57 | -0.01 -0.01 0.01 | -0.01 0.00 | -2.38 -2.39", "N6 | -2.30 0.14 0.12 | 0.02 -0.01 0.00 | 0.02 0.03 | -2.33 -2.33", "Si2 | 2.09 1.13 0.10 | -0.08 -0.08 0.00 | -0.01 0.00 | 3.15 3.17", "N7 | 1.76 2.83 0.11 | -0.03 -0.03 0.00 | 0.03 0.03 | -2.34 -2.34", "Si3 | 2.52 -2.30 1.58 | -0.02 0.02 -0.02 | -0.03 0.00 | 3.17 3.17", "Si4 | 2.52 -2.31 -1.37 | -0.02 0.02 0.02 | -0.03 0.00 | 3.17 3.17"]}, "curves_in_HSE06": {"columns": "x | Q in u½Å | the cell's energy in eV above its own minimum, of v_Si–O_i(+1) | of v_Si–O_i(0). Brackets mark a point that the curve leaves out, as one charge's electrons are changing their state there or before it, and a dash one that wasn't obtained.", "points": ["-2.21 | -2.20 | 2.595 | (4.367)", "-1.61 | -1.61 | 1.396 | (3.144)", "-1.05 | -1.05 | 0.599 | (2.326)", "-0.52 | -0.51 | 0.144 | 1.444", "0.00 | 0.00 | 0.000 | 0.652", "0.25 | 0.25 | 0.033 | 0.373", "0.50 | 0.50 | 0.129 | 0.169", "0.75 | 0.75 | 0.278 | 0.043", "1.00 | 1.00 | (0.441) | 0.000", "1.45 | 1.45 | (0.655) | 0.149", "1.90 | 1.90 | – | 0.614", "2.35 | 2.34 | – | 1.415", "2.80 | 2.79 | – | 2.617"]}, "host_crystal": {"primitive_cell_Å": ["0.0000 0.0000 -2.9061", "3.8027 -6.5865 0.0000", "-7.6055 0.0000 0.0000"], "supercell_matrix": [[0, 2, 1], [0, 1, -1], [-4, -1, 0]], "nearest_image_Å": 13.2, "means_over_directions_in_r²SCAN": {"optical_permittivity": 4.02, "static_permittivity": 7.75, "mean_longitudinal_optical_phonon_meV": 130}, "masses_of_one_band_and_valley_in_HSE06": {"electron": {"density_of_states": 0.71, "harmonic_mean": 0.47}, "hole": {"density_of_states": 1.0, "harmonic_mean": 0.96}}}, "notes_on_the_results": {"notes_with_values_in_HSE06_unless_they_name_another_method": ["v_Si–O_i(+1) is never the lowest charge (a negative U), by at least 0.64 eV: +2 and 0 are equal at 0.92 eV from the valence band's edge.", "The search for starts, in HSE06 or r²SCAN, met a state well under its own lowest v_Si–O_i(+1), at this charge or another, in which the host had rearranged further or another defect had formed. That state wasn't taken as a start.", "In the search for starts v_Si–O_i(+1) had another spin within 0.1 eV, so its spin is undecided.", "In r²SCAN the search's lowest v_Si–O_i(+1) had a net spin of 3 μB, but that method's values here are at HSE06's spin.", "v_Si–O_i(+1) has opposed moments, and may be a broken-symmetry stand-in for its true spin state.", "The search for starts, in HSE06 or r²SCAN, met a state well under its own lowest v_Si–O_i(0), at this charge or another, in which the host had rearranged further or another defect had formed. That state wasn't taken as a start.", "In HSE06 and r²SCAN v_Si–O_i(0) changes its electronic state on the way to the conduction band, probably as its remaining hole hops to the carrier's atom. Its curve is extended from before that change.", "In r²SCAN the level lies outside the gap, so one of the two charges would give up its carrier to a band."]}, "run_times": ["HSE06 relaxation and search for lower electronic states in our DFT code, 3 runs (168 atoms): 23 to 25 s each on one H100.", "HSE06 in our DFT code: both charges' relaxations, the points of both curves, and the searches for lower electronic states (168 atoms): 175 s on one H100.", "HSE06 relaxation of the perfect supercell, and band edges in the primitive cell, in our DFT code (168 atoms): 12 s on one H200.", "HSE06 electron–phonon couplings with the band edges in our DFT code (168 atoms): 132 s on one H100.", "DD-r²SCAN in our DFT code: both charges' relaxations, the points of both curves, and the searches for lower electronic states (168 atoms): 226 s on one H100.", "DD-r²SCAN relaxation of the perfect supercell, and band edges in the primitive cell, in our DFT code (168 atoms): 16 s on one H200.", "HISS in our DFT code: both charges' relaxations, the points of both curves, and the searches for lower electronic states (168 atoms): 293 s on one H100.", "HISS relaxation of the perfect supercell, and band edges in the primitive cell, in our DFT code (168 atoms): 27 s on one H200.", "r²SCAN in our DFT code: both charges' relaxations, the points of both curves, and the searches for lower electronic states (168 atoms): 785 s on 32 vCPUs (Intel Xeon 6975P-C).", "r²SCAN relaxation of the perfect supercell, and band edges in the primitive cell, in our DFT code (168 atoms): 9 s on 32 vCPUs (AMD EPYC)."]}